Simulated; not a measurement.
{"formula": "BaMoTeO5F2", "space_group": "P2_1/c", "property": "effective masses", "method": {"name": "r²SCAN without spin–orbit coupling or phonons, as the bare bands' conductivity masses, averaged over each edge's carriers at 300 K", "program": "The DFT code and BoltzTraP2 26.3.1"}, "notes": ["A carrier's mass is the harmonic mean over directions.", "The distance to the next band is the least at one k-point, among the states within 0.1 eV of the edge.", "Coordinates of k are in the reciprocal axes of the conventional cell.", "The remaining notes are on the crystal's structure and ground state.", "In a wide-gap oxide of Ti, V, Nb, Ta, Mo or W, the gap in r²SCAN is typically 0 to 15% below the measured edge of absorption, by our tests."], "caution": "Some of these results are doubtful; see the notes after them.", "structure": {"cell": {"a": 5.46, "b": 10.113, "c": 12.326, "beta": 115.94}, "sites": [["Ba", "4e", 0.0822, 0.0411, 0.346], ["Mo", "4e", 0.3833, 0.2383, 0.644], ["Te", "4e", 0.4311, 0.6136, 0.5688], ["O", "4e", 0.2771, 0.1008, 0.1481], ["O", "4e", 0.2874, 0.1634, 0.759], ["O", "4e", 0.2699, 0.7408, 0.765], ["O", "4e", 0.2898, 0.5155, 0.4054], ["O", "4e", 0.4062, 0.2483, 0.9862], ["F", "4e", 0.0099, 0.6718, 0.9746], ["F", "4e", 0.4175, 0.0336, 0.6016]], "relaxed_in": "r²SCAN", "starting_structure": "a measured one from the Crystallography Open Database"}, "values": {"electron_mass_mₑ": 4.3, "electron_masses_by_direction_mₑ": {"along c": 2.2, "along b": 5.0, "normal to the bc plane": 20}, "electron_density_of_states_mass_mₑ": 5.3, "effective_density_of_conduction_states_at_300_K_per_cm3": 3e+20, "conduction_bottom_at": "zone-boundary point k = (0.5, 0, 0)", "distance_to_the_next_conduction_band_eV": 0.0, "hole_mass_mₑ": 2.2, "hole_masses_by_direction_mₑ": {"at 12° from c": 1.4, "along b": 2.0, "at 12° from the normal to the bc plane": 6.7}, "hole_density_of_states_mass_mₑ": 2.5, "effective_density_of_valence_states_at_300_K_per_cm3": 9.8e+19, "valence_top_at": "zone-boundary point k = (0.5, 0, 0)", "distance_to_the_next_valence_band_eV": 0.16}, "ground_state": {"method": "r²SCAN", "program": "dft", "energy_above_hull_meV_per_atom": 0, "magnetic_order": "none"}, "notes_on_the_results": {"on_the_method": {"known_error": "We have no test on bands as narrow as its electrons', whose masses depend strongly on the functional, and whose real carriers often hop as small polarons, while in our tests the holes' masses of nine semiconductors were 13% off HSE06's."}}, "run_times": {"this_property": ["r²SCAN single point with band energies, 7 runs (40 atoms, 16 k-points): from 9 s (bands at 2 k-points) to 1.7 min (bands at 264 k-points) on 16 vCPUs (AMD EPYC), summing to 6.5 min.", "BoltzTraP2, band interpolation and Boltzmann transport (40 atoms, 9 bands, 545 irreducible k-points): 14 s on 4 vCPUs (AMD EPYC).", "Together these used 1.7 vCPU-hours."]}}